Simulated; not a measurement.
{"formula": "Sr4CuAg3", "space_group": "Pmm2", "property": "plasma frequency and Fermi velocity", "method": {"name": "r²SCAN", "program": "The DFT code and BoltzTraP2 26.3.1", "known_error": "In our tests on 28 metals, its plasma frequencies missed the measured ones by 13% in the median and were mostly too high, most of all in the magnets Fe and FeSn, at 1.7 and 2.6 times the measured."}, "notes": ["BoltzTraP2 interpolated the bands from 990 irreducible k-points. The sums over the Fermi surface are at 300 K, without spin–orbit coupling. The plasma frequency is Drude's, unscreened. All electrons are taken to have one mean free path λ, which isn't calculated. Correlations that make electrons heavier are left out."], "values": {"plasma_frequency_eV": 4.14, "rms_fermi_velocity_1e5_m_per_s": 5.73, "resistivity_times_mean_free_path_1e-16_ohm_m2": 18.4, "lowest_plasma_frequency_eV": 3.35, "highest_plasma_frequency_eV": 4.87, "resistivity_times_mean_free_path_along_best_axis_1e-16_ohm_m2": 14.1, "resistivity_times_mean_free_path_along_worst_axis_1e-16_ohm_m2": 28.2}, "structure": {"cell": {"a": 4.465, "b": 4.667, "c": 11.829}, "sites": [["Sr", "1a", 0, 0, 0], ["Sr", "1b", 0, 0.5, 0.2856], ["Sr", "1c", 0.5, 0, 0.5085], ["Sr", "1d", 0.5, 0.5, 0.7832], ["Cu", "1a", 0, 0, 0.7041], ["Ag", "1b", 0, 0.5, 0.5854], ["Ag", "1c", 0.5, 0, 0.2136], ["Ag", "1d", 0.5, 0.5, 0.0736]], "relaxed_in": "r²SCAN", "starting_structure": "a calculated one from the Alexandria database"}, "ground_state": {"method": "r²SCAN", "program": "dft", "energy_above_hull_meV_per_atom": 20, "magnetic_order": "none"}, "notes_on_the_results": {"notes": ["The plasma frequency is 4.87 eV along b, 4.05 along a and 3.35 along c, with a root mean square of 4.14. On their own k-mesh, these sums have 0.61 states per eV and atom at the Fermi level.", "The resistivity times λ is 14.1 × 10⁻¹⁶ Ω m² along b, 17.7 along a and 28.2 along c, with a harmonic mean of 18.4."]}, "run_times": {"this_property": ["r²SCAN single point with band energies (8 atoms, 196 k-points, bands at 64 k-points): 29 s on 4 vCPUs (AMD EPYC).", "r²SCAN single point with band energies, 6 runs (8 atoms, 196 k-points): from 13 s (bands at 158 k-points) to 38 s (bands at 990 k-points) on 16 vCPUs (AMD EPYC), summing to 2.4 min.", "BoltzTraP2, band interpolation and Boltzmann transport, 4 runs (8 atoms, 6 bands): from 7 s (64 irreducible k-points) to 12 s (990 irreducible k-points) on 4 vCPUs (AMD EPYC), summing to 33 s.", "Together these used 43 vCPU-minutes."]}}